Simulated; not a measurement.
{"formula": "C10H5F5Fe", "space_group": "P2_1/m", "property": "orbital make-up of the electronic states", "method": {"name": "r²SCAN+rVV10, with Löwdin's projections of the states", "program": "our DFT code", "known_error": "In our tests on 61 crystals, our DFT code and VASP agreed within 0.05 eV on a centre and 1 point on a share nine times in ten, but another choice of orbitals often changes a share by 10 to 60% of itself, and typically moves a centre by 0.1 eV, or by 0.3 for an early metal's d and 0.7 for a metal's p."}, "notes": ["Our DFT code projects the states on free atoms' orbitals, made orthogonal by Löwdin's method, and our own script averages over energy, so counts and shares are approximate.", "A shell's centre is the mean energy of the middle 80% of its filled states, over all its element's atoms, and its marks are the means around their 10% and 90% points. Its count includes its share of the bonds, so a formally empty shell has one too.", "Energies are from the valence-band top, and states are counted down to −12 eV. A shell may have gaps between its marks, so its centre is a mean and needn't be a level. Weight in a distant band can pull a mark far out, and the centre too.", "The shares of the highest filled and the lowest empty state are means over any states that are degenerate with them. Those within 0.3 eV can differ, since a flatter band nearby can outweigh that state.", "The rest of the states lies in shells that aren't named, such as most elements' outer s, or in no orbital, as between the atoms. Most metals' empty p shells aren't projected on, so their neighbours' counts and shares take in part of that weight.", "The remaining notes are on the crystal's structure and ground state.", "In a crystal of molecules, the gap in r²SCAN+rVV10 was typically 35 to 45% narrower than by G₀W₀ in our tests."], "caution": "Some of these results are doubtful; see the notes after them.", "structure": {"cell": {"a": 6.564, "b": 9.902, "c": 7.163, "beta": 112.49}, "sites": [["Fe", "2e", 0.0109, 0.25, 0.272], ["C", "2e", 0.1744, 0.25, 0.0883], ["C", "2e", 0.6844, 0.25, 0.0889], ["C", "4f", 0.1768, 0.6779, 0.5788], ["C", "4f", 0.2276, 0.1335, 0.2149], ["C", "4f", 0.2628, 0.6334, 0.784], ["C", "4f", 0.314, 0.1783, 0.4193], ["H", "2e", 0.622, 0.25, 0.9258], ["H", "4f", 0.1174, 0.6142, 0.4466], ["H", "4f", 0.279, 0.5298, 0.834], ["F", "2e", 0.1032, 0.25, 0.8869], ["F", "4f", 0.2116, 0.0054, 0.1533], ["F", "4f", 0.3944, 0.1011, 0.5838]], "relaxed_in": "r²SCAN+rVV10", "starting_structure": "a measured one from the Crystallography Open Database"}, "values": {"filled_shells": {"Fe 3d": {"electrons_per_atom": 6.7, "centre_eV": -0.78, "lower_mark_eV": -3.6, "upper_mark_eV": 0.0}, "C 2p": {"electrons_per_atom": 2.6, "centre_eV": -5.65, "lower_mark_eV": -9.6, "upper_mark_eV": -1.5}, "H 1s": {"electrons_per_atom": 0.7, "centre_eV": -6.7, "lower_mark_eV": -9.2, "upper_mark_eV": -4.6}, "F 2p": {"electrons_per_atom": 5.2, "centre_eV": -7.07, "lower_mark_eV": -10.3, "upper_mark_eV": -3.9}}, "shares_within_0.3_eV_of_the_valence_band_top_percent": {"Fe 3d": 80, "C 2p": 16, "F 2p": 3, "the rest": 1}, "shares_within_0.3_eV_of_the_conduction_band_bottom_percent": {"Fe 3d": 52, "C 2p": 40, "F 2p": 3, "H 1s": 1, "the rest": 4}, "shares_of_the_highest_filled_state_percent": {"Fe 3d": 81, "C 2p": 15, "F 2p": 3, "the rest": 1}, "shares_of_the_lowest_empty_state_percent": {"Fe 3d": 55, "C 2p": 39, "F 2p": 3, "the rest": 3}}, "ground_state": {"method": "r²SCAN+rVV10", "program": "our DFT code", "energy_above_hull_meV_per_atom": 483, "magnetic_order": "none"}, "notes_on_the_results": {"notes": ["What a shell has below the lowest energy that is counted, as in the 2s bands of N, O and F, is left out, so its count can be short. That limit may run through a band here, so the marks and centres of F 2p may depend on it.", "The remaining notes are on the crystal's structure and ground state.", "Its volume ends 5% smaller than in the measured structure from which it began. The calculation leaves out thermal and zero-point expansion."]}, "run_times": {"this_property": ["Our DFT code, r²SCAN+rVV10 single point with density of states (42 atoms, 48 k-points, 486-point k-mesh for the density of states): 78 s on 16 vCPUs (AMD EPYC)."]}}